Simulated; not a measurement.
{"formula": "LiBO2", "space_group": "P2_1/c", "property": "relaxed structure and ground state", "method": {"name": "r²SCAN+rVV10", "program": "dft", "in_general": "The crystal is relaxed with density functional theory in a plane-wave PAW code, using r²SCAN+rVV10, with spin. That is r²SCAN, a meta-GGA functional, with the nonlocal rVV10 term for dispersion forces. DFT starts from a learned potential's guess (PET-MAD or PET-OMat) where that lies near the starting structure, and from the starting structure too where the guess goes far. A few collinear magnetic orders are tried wherever a moment survives, and the relaxation keeps the starting symmetry unless such an order lowers it. All this is at 0 K, for perfectly ordered crystals, without zero-point energy, spin–orbit coupling or a Hubbard U."}, "structure": {"cell": {"a": 5.869, "b": 4.349, "c": 6.278, "beta": 116.79}, "sites": [["Li", "4e", 0.069, 0.2112, 0.1597], ["B", "4e", 0.3762, 0.6747, 0.2295], ["O", "4e", 0.1471, 0.7242, 0.6888], ["O", "4e", 0.4156, 0.1455, 0.742]], "relaxed_in": "r²SCAN+rVV10", "starting_structure": "a measured one from the Crystallography Open Database", "before_relaxation": {"space_group": "P2_1/c", "cell": {"a": 5.838, "b": 4.348, "c": 6.449, "beta": 115.12}, "sites": [["Li", "4e", 0.0678, 0.2131, 0.1563], ["B", "4e", 0.3767, 0.6735, 0.228], ["O", "4e", 0.1452, 0.7259, 0.6831], ["O", "4e", 0.4154, 0.145, 0.7408]]}}, "values": {"volume_Å3_per_atom": 8.94, "density_g_per_cm3": 2.31, "formation_energy_eV_per_atom": -2.572, "cohesive_energy_eV_per_atom": 5.98, "band_gap_eV": 6.44, "least_direct_gap_eV": 6.44, "magnetic_order": "none"}, "measured": ["Measured at an unlisted temperature: a = 5.838 Å, b = 4.348 Å, c = 6.449 Å and β = 115.12° (Zachariasen, Acta Crystallographica 17, 749, 1964; COD 2310701). The relaxed volume is 3.5% smaller. In the measured cell, the relaxed fractional coordinates put every atom within 0.04 Å of its measured place."], "notes_on_the_results": {"notes": ["Relaxed LiBO₂: space group P2_1/c, 16 atoms in the primitive cell, 8.94 Å³ per atom, 2.31 g/cm³", "Neighbours: Li has 5 O (4 at 1.92 to 1.97 and 1 at 2.49 Å). B has 3 O (1 at 1.33, 1 at 1.39 and 1 at 1.41 Å). O1 has 1 B at 1.33 Å and 4 Li (3 at 1.92 to 1.97 and 1 at 2.49 Å). O2 has 2 B at 1.39 and 1.41 Å (132° apart) and 1 Li at 1.96 Å. The shortest Li–Li distance is 2.57 Å and Li–B 2.61 Å.", "Formation energy: −2.572 eV per atom, from bcc Li (space group Im-3m), α-rhombohedral B (space group R-3m) and O₂ molecules.", "Cohesive energy: 5.98 eV per atom, from free atoms. The elements' own are Li 1.62, B 6.30, O 2.85.", "Magnetism: no moments survive from a start with parallel spins.", "Band gap (r²SCAN+rVV10): 6.44 eV, direct, at Γ."]}, "run_times": {"this_calculation": ["r²SCAN+rVV10 single point (16 atoms, 72 k-points, spin-polarised): 10 s on 4 vCPUs (Intel Xeon).", "r²SCAN+rVV10 single point (16 atoms, 288 k-points): 5 s on 16 vCPUs (AMD EPYC).", "r²SCAN+rVV10 relaxation (16 atoms, 72 k-points, 8 steps): 6 s on 16 vCPUs (Intel Xeon).", "r²SCAN+rVV10 single point with band energies (16 atoms, 72 k-points, bands at 136 k-points): 4 s on 16 vCPUs (AMD EPYC).", "r²SCAN+rVV10 single point with band energies (16 atoms, 72 k-points, bands at 39 k-points): 10 s on 4 vCPUs (Intel Xeon).", "Together these used 5.3 vCPU-minutes."]}}